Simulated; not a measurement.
{"formula": "NbAs", "space_group": "Cmcm", "property": "electric field gradients and quadrupole couplings", "method": {"name": "r²SCAN", "program": "dft", "known_error": "In our tests on 74 crystals, 83 quadrupole couplings of various elements lay typically 10% from the measured ones, and within 25% four times in five, though small ones can be far off."}, "notes": ["The gradients are for atoms at rest. Vzz is the tensor's principal value of largest size. A coupling is the size of eQVzz/h, for the isotope's tabulated quadrupole moment Q (Stone, IAEA, INDC(NDS)-0833, 2021). A site's number counts its element's sites in the structure's order."], "caution": "Some of these results are doubtful; see the notes after them.", "values": {"sites": {"Nb1": {"Vzz_1e21_V_per_m2": -2.28, "asymmetry": 0.27, "isotope": "93Nb", "quadrupole_coupling_size_MHz": 17.6, "highest_NQR_line_MHz": 2.92}, "Nb2": {"Vzz_1e21_V_per_m2": -4.08, "asymmetry": 0.89, "isotope": "93Nb", "quadrupole_coupling_size_MHz": 31.5, "highest_NQR_line_MHz": 4.91}, "As1": {"Vzz_1e21_V_per_m2": 2.14, "asymmetry": 0.74, "Vzz_axis": "along c", "isotope": "75As", "quadrupole_coupling_size_MHz": 16.1, "highest_NQR_line_MHz": 8.73}, "As2": {"Vzz_1e21_V_per_m2": -9.47, "asymmetry": 0.57, "Vzz_axis": "at 16° to its shortest bond (to Nb)", "isotope": "75As", "quadrupole_coupling_size_MHz": 71.2, "highest_NQR_line_MHz": 37.5}}}, "structure": {"cell": {"a": 3.491, "b": 9.335, "c": 12.671}, "sites": [["Nb", "4c", 0, 0.1223, 0.25], ["Nb", "8f", 0, 0.4273, 0.1101], ["As", "4c", 0, 0.8301, 0.25], ["As", "8f", 0, 0.1408, 0.0465]], "relaxed_in": "r²SCAN", "starting_structure": "a calculated one from the Alexandria database"}, "ground_state": {"method": "r²SCAN", "program": "dft", "energy_above_hull_meV_per_atom": 86, "magnetic_order": "none"}, "notes_on_the_results": {"notes": ["By Löwdin's projections, As1's p orbital along the axis of Vzz holds 1.20 electrons, and the two across it 1.23 each on average; As2's p orbital along the axis of Vzz holds 1.25 electrons, and the two across it 1.13 each on average. These counts move charge from anions to cations, so they compare only between sites with like neighbours, and to about 0.03 electron. In our tests an imbalance of under 0.2 electron followed the gradient poorly.", "At Nb1 and Nb2, a coarser mesh of k-points may change the gradient by up to a quarter, or by 0.04 × 10²¹ V/m² where it is small.", "Where the asymmetry is near 1, Vzz's sign and axis say little.", "The remaining notes are on the crystal's structure and ground state.", "The crystal lies 86 meV per atom above another structure of this formula, a measured one (COD 1537320) in space group I4_1md."]}, "run_times": {"this_property": ["r²SCAN single point with electric field gradients, 2 runs (12 atoms): 9 s (480 k-points) and 17 s (882 k-points) on 16 vCPUs (AMD EPYC).", "r²SCAN single point (12 atoms, 480 k-points): 15 s on 16 vCPUs (AMD EPYC).", "Together these used 11 vCPU-minutes."]}}